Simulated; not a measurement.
{"formula": "Cs2KF3", "space_group": "Immm", "property": "effective masses", "method": {"name": "r²SCAN without spin–orbit coupling or phonons, as the bare bands' conductivity masses, averaged over each edge's carriers at 300 K", "program": "The DFT code and BoltzTraP2 26.3.1", "known_error": "In our tests against HSE06 with spin–orbit coupling, r²SCAN's mean masses were 8% off for the electrons of 12 semiconductors and 13% off for the holes of nine, which were mostly too light."}, "notes": ["A carrier's mass is the harmonic mean over directions.", "The distance to the next band is the least at one k-point, among the states within 0.1 eV of the edge.", "Values are capped at 50 mₑ. A heavier mass is only rough, and the interpolation's noise can make it far too light.", "The remaining notes are on the crystal's structure and ground state.", "The gap of a halide in r²SCAN is typically 25 to 35% too narrow, by our tests."], "values": {"electron_mass_mₑ": 0.46, "electron_masses_by_direction_mₑ": {"along a": 0.44, "along b": 0.47, "along c": 0.48}, "electron_density_of_states_mass_mₑ": 0.45, "effective_density_of_conduction_states_at_300_K_per_cm3": 7.7e+18, "conduction_bottom_at": "Γ", "distance_to_the_next_conduction_band_eV": 0.92, "hole_mass_mₑ": 2.4, "hole_masses_by_direction_mₑ": {"along b": 0.82, "along a": 27, "along c": "over 50"}, "hole_density_of_states_mass_mₑ": 9.5, "effective_density_of_valence_states_at_300_K_per_cm3": 7.3e+20, "valence_top_at": "Γ", "distance_to_the_next_valence_band_eV": 0.01}, "structure": {"cell": {"a": 4.05, "b": 5.823, "c": 12.39}, "sites": [["Cs", "4i", 0, 0, 0.3318], ["K", "2a", 0, 0, 0], ["F", "2d", 0.5, 0, 0.5], ["F", "4j", 0.5, 0, 0.145]], "relaxed_in": "r²SCAN", "starting_structure": "a calculated one from the Alexandria database"}, "ground_state": {"method": "r²SCAN", "program": "dft", "energy_above_hull_meV_per_atom": 24, "magnetic_order": "none"}, "notes_on_the_results": {"notes": ["Holes, whose edge lies at Γ: 0.82 mₑ along b, 27.3 along a and 130 along c, with a harmonic mean of 2.38. Their density-of-states mass, with all bands and valleys, is 9.50 mₑ. At the edge's own wavevector, the next band lies 0.20 eV lower. Among the states within 0.1 eV of the edge, that vertical distance falls to about 0.01 eV."]}, "run_times": {"this_property": ["r²SCAN single point with band energies, 3 runs (6 atoms, 64 k-points): from 10 s (bands at 1 k-point) to 15 s (bands at 66 k-points) on 4 vCPUs, summing to 38 s.", "r²SCAN single point with band energies, 3 runs (6 atoms, 64 k-points): from 4 s to 9 s (both of those: bands at 320 k-points) on 16 vCPUs, summing to 22 s.", "BoltzTraP2, band interpolation and Boltzmann transport (6 atoms, 7 bands, 563 irreducible k-points): 6 s on 4 vCPUs (AMD EPYC).", "Together these used 8.8 vCPU-minutes."]}}